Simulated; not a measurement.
{"formula": "RbYMo2O8", "space_group": "P-3m1", "property": "band gap", "method": {"name": "HSE06, without phonons or spin–orbit coupling, but for the values that name the coupling", "program": "dft"}, "values": {"band_gap_eV": 5.55, "gap_type": "indirect, but nearly direct", "valence_top_at": "M", "conduction_bottom_at": "Γ", "least_direct_gap_eV": 5.57, "least_direct_gap_at": "Γ", "band_gap_with_spin_orbit_eV": 5.53}, "structure": {"cell": {"a": 5.971, "c": 7.714}, "sites": [["Rb", "1a", 0, 0, 0], ["Y", "1b", 0, 0, 0.5], ["Mo", "2d", "1/3", "2/3", 0.2455], ["O", "2d", "1/3", "2/3", 0.0224], ["O", "6i", 0.1704, 0.8296, 0.3201]], "relaxed_in": "r²SCAN", "starting_structure": "a calculated one from the Alexandria database"}, "ground_state": {"method": "r²SCAN", "program": "dft", "energy_above_hull_meV_per_atom": 28, "band_gap_eV": 4.48, "magnetic_order": "none"}, "notes_on_the_results": {"notes": ["The gap with spin–orbit coupling is HSE06's, less the 0.02 eV that the coupling takes from the gap in r²SCAN on this structure.", "The remaining notes are on the crystal's structure and ground state.", "The crystal lies 28 meV per atom above another structure of this formula, one from the Materials Project in space group Pbcn."], "on_the_method": {"known_error": "In our tests on 35 oxides of early transition metals to which it gave over 4 eV, HSE06's gap was always wider than the measured one, mostly an edge of absorption, by 1.0 eV on average."}}, "run_times": {"this_property": ["HSE06 single point with band energies (12 atoms, 36 k-points, bands at 3 k-points): 23 s on 16 vCPUs (Intel Xeon).", "r²SCAN+SOC single point with band energies (12 atoms, 36 k-points, with a search for the band edges over many further k-points): 10 s on 16 vCPUs (Intel Xeon).", "Together these used 8.8 vCPU-minutes.", "Of these, the runs added for a study of the band edges with spin–orbit coupling (methods run: r²SCAN+SOC) used 2.7 vCPU-minutes.", "A calculation may also rest on runs that weren't added for it."]}}